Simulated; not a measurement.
{"formula": "LuScO3", "space_group": "P6_3cm", "property": "infrared spectrum", "method": {"name": "r²SCAN, from the harmonic vibrations at Γ and the Born charges", "program": "dft", "known_error": "In our tests of r²SCAN on 200 measured infrared and Raman lines of 41 crystals, half of the frequencies were within 1.6% and nine in ten within 7%, soft ones worst, but no intensity was compared with a measurement."}, "notes": ["By symmetry, the optical modes are 15E2, seen in Raman spectra alone; 9A1 + 14E1, seen in both Raman and infrared spectra; and 5A2 + 5B1 + 10B2, seen in neither.", "Only a few kinds of bond are examined in naming a mode's motion, so it may also stretch others.", "The lines are at their harmonic, transverse frequencies. Stability away from Γ wasn't calculated. Intensities are areas, averaged over directions and for a mole of the formula as it's written. A relative one has the largest as 100, and is null where symmetry forbids the line. Brackets give the direction of the field that is absorbed. Only the main shares of the kinetic energy are given.", "The remaining notes are on the crystal's structure and ground state.", "The gap in r²SCAN is typically 20 to 30% too narrow, by our tests."], "caution": "Some of these results are doubtful; see the notes after them.", "values": {"infrared_active_lines": 23, "strongest_line_cm-1": 288, "its_intensity_km_per_mol": 812, "total_intensity_km_per_mol": 4568, "highest_polar_longitudinal_frequency_cm-1": 709, "lines": [{"frequency_cm-1": 67, "symmetry": "E2", "relative_intensity": null, "raman_active": true, "kinetic_energy": "Lu 91%"}, {"frequency_cm-1": 76, "symmetry": "B1", "relative_intensity": null, "raman_active": false, "kinetic_energy": "Lu 91%"}, {"frequency_cm-1": 93, "symmetry": "A2", "relative_intensity": null, "raman_active": false, "kinetic_energy": "Lu 98%"}, {"frequency_cm-1": 106, "symmetry": "B2", "relative_intensity": null, "raman_active": false, "kinetic_energy": "Lu 97%"}, {"frequency_cm-1": 107, "symmetry": "A1 (∥ c)", "relative_intensity": 2, "raman_active": true, "kinetic_energy": "Lu 95%"}, {"frequency_cm-1": 116, "symmetry": "E2", "relative_intensity": null, "raman_active": true, "kinetic_energy": "Sc 77%, O 21%"}, {"frequency_cm-1": 125, "symmetry": "E1 (⊥ c)", "relative_intensity": 0, "raman_active": true, "kinetic_energy": "Sc 56%, Lu 31%"}, {"frequency_cm-1": 139, "symmetry": "E2", "relative_intensity": null, "raman_active": true, "kinetic_energy": "Lu 89%"}, {"frequency_cm-1": 140, "symmetry": "B2", "relative_intensity": null, "raman_active": false, "kinetic_energy": "Lu 95%"}, {"frequency_cm-1": 145, "symmetry": "E1 (⊥ c)", "relative_intensity": 0, "raman_active": true, "kinetic_energy": "Lu 86%"}, {"frequency_cm-1": 158, "symmetry": "E1 (⊥ c)", "relative_intensity": 0, "raman_active": true, "kinetic_energy": "Lu 99%"}, {"frequency_cm-1": 161, "symmetry": "E2", "relative_intensity": null, "raman_active": true, "kinetic_energy": "Lu 98%"}, {"frequency_cm-1": 190, "symmetry": "A1 (∥ c)", "relative_intensity": 37, "raman_active": true, "kinetic_energy": "O 63%, Lu 29%"}, {"frequency_cm-1": 196, "symmetry": "B2", "relative_intensity": null, "raman_active": false, "kinetic_energy": "Sc 51%, O 48%"}, {"frequency_cm-1": 207, "symmetry": "B1", "relative_intensity": null, "raman_active": false, "kinetic_energy": "O 90%"}, {"frequency_cm-1": 246, "symmetry": "A1 (∥ c)", "relative_intensity": 5, "raman_active": true, "kinetic_energy": "O 91%"}, {"frequency_cm-1": 262, "symmetry": "A2", "relative_intensity": null, "raman_active": false, "kinetic_energy": "O 98%"}, {"frequency_cm-1": 264, "symmetry": "E2", "relative_intensity": null, "raman_active": true, "kinetic_energy": "O 49%, Sc 47%"}, {"frequency_cm-1": 265, "symmetry": "E1 (⊥ c)", "relative_intensity": 60, "raman_active": true, "kinetic_energy": "O 48%, Sc 44%"}, {"frequency_cm-1": 270, "symmetry": "E1 (⊥ c)", "relative_intensity": 39, "raman_active": true, "kinetic_energy": "O 55%, Sc 42%"}, {"frequency_cm-1": 275, "symmetry": "E2", "relative_intensity": null, "raman_active": true, "kinetic_energy": "Sc 56%, O 36%"}, {"frequency_cm-1": 284, "symmetry": "B2", "relative_intensity": null, "raman_active": false, "kinetic_energy": "O 94%"}, {"frequency_cm-1": 288, "symmetry": "E1 (⊥ c)", "relative_intensity": 100, "raman_active": true, "kinetic_energy": "O 54%, Sc 39%"}, {"frequency_cm-1": 289, "symmetry": "E2", "relative_intensity": null, "raman_active": true, "kinetic_energy": "O 77%, Sc 17%"}, {"frequency_cm-1": 299, "symmetry": "A2", "relative_intensity": null, "raman_active": false, "kinetic_energy": "O 78%, Sc 21%"}, {"frequency_cm-1": 313, "symmetry": "B2", "relative_intensity": null, "raman_active": false, "kinetic_energy": "O 78%, Sc 21%"}, {"frequency_cm-1": 345, "symmetry": "A1 (∥ c)", "relative_intensity": 27, "raman_active": true, "kinetic_energy": "Sc 85%"}, {"frequency_cm-1": 356, "symmetry": "E1 (⊥ c)", "relative_intensity": 0, "raman_active": true, "kinetic_energy": "O 67%, Sc 33%"}, {"frequency_cm-1": 358, "symmetry": "E2", "relative_intensity": null, "raman_active": true, "kinetic_energy": "O 78%, Sc 22%"}, {"frequency_cm-1": 363, "symmetry": "B1", "relative_intensity": null, "raman_active": false, "kinetic_energy": "Sc 87%"}, {"frequency_cm-1": 374, "symmetry": "E2", "relative_intensity": null, "raman_active": true, "kinetic_energy": "O 72%, Sc 27%"}, {"frequency_cm-1": 379, "symmetry": "B2", "relative_intensity": null, "raman_active": false, "kinetic_energy": "Sc 62%, O 37%"}, {"frequency_cm-1": 382, "symmetry": "E1 (⊥ c)", "relative_intensity": 0, "raman_active": true, "kinetic_energy": "O 91%"}, {"frequency_cm-1": 393, "symmetry": "B1", "relative_intensity": null, "raman_active": false, "kinetic_energy": "O 97%"}, {"frequency_cm-1": 398, "symmetry": "A2", "relative_intensity": null, "raman_active": false, "kinetic_energy": "Sc 74%, O 25%"}, {"frequency_cm-1": 403, "symmetry": "A1 (∥ c)", "relative_intensity": 91, "raman_active": true, "kinetic_energy": "O 54%, Sc 45%", "motion": "stretches Sc–O"}, {"frequency_cm-1": 407, "symmetry": "E1 (⊥ c)", "relative_intensity": 8, "raman_active": true, "kinetic_energy": "O 92%"}, {"frequency_cm-1": 409, "symmetry": "A1 (∥ c)", "relative_intensity": 43, "raman_active": true, "kinetic_energy": "O 87%"}, {"frequency_cm-1": 411, "symmetry": "E2", "relative_intensity": null, "raman_active": true, "kinetic_energy": "O 95%"}, {"frequency_cm-1": 432, "symmetry": "A1 (∥ c)", "relative_intensity": 4, "raman_active": true, "kinetic_energy": "O 75%, Sc 22%"}, {"frequency_cm-1": 461, "symmetry": "E2", "relative_intensity": null, "raman_active": true, "kinetic_energy": "O 97%", "motion": "stretches Sc–O"}, {"frequency_cm-1": 462, "symmetry": "B2", "relative_intensity": null, "raman_active": false, "kinetic_energy": "O 70%, Sc 30%"}, {"frequency_cm-1": 464, "symmetry": "E1 (⊥ c)", "relative_intensity": 3, "raman_active": true, "kinetic_energy": "O 97%", "motion": "stretches Sc–O"}, {"frequency_cm-1": 482, "symmetry": "E2", "relative_intensity": null, "raman_active": true, "kinetic_energy": "O 89%", "motion": "stretches Sc–O"}, {"frequency_cm-1": 488, "symmetry": "E1 (⊥ c)", "relative_intensity": 28, "raman_active": true, "kinetic_energy": "O 88%", "motion": "stretches Sc–O"}, {"frequency_cm-1": 508, "symmetry": "B1", "relative_intensity": null, "raman_active": false, "kinetic_energy": "O 92%"}, {"frequency_cm-1": 508, "symmetry": "B2", "relative_intensity": null, "raman_active": false, "kinetic_energy": "O 99%"}, {"frequency_cm-1": 511, "symmetry": "E1 (⊥ c)", "relative_intensity": 24, "raman_active": true, "kinetic_energy": "O 90%", "motion": "stretches Sc–O"}, {"frequency_cm-1": 514, "symmetry": "A2", "relative_intensity": null, "raman_active": false, "kinetic_energy": "O 99%"}, {"frequency_cm-1": 520, "symmetry": "E2", "relative_intensity": null, "raman_active": true, "kinetic_energy": "O 91%", "motion": "stretches Sc–O"}, {"frequency_cm-1": 533, "symmetry": "E2", "relative_intensity": null, "raman_active": true, "kinetic_energy": "O 84%, Sc 16%", "motion": "stretches Sc–O"}, {"frequency_cm-1": 536, "symmetry": "E1 (⊥ c)", "relative_intensity": 70, "raman_active": true, "kinetic_energy": "O 84%, Sc 16%", "motion": "stretches Sc–O"}, {"frequency_cm-1": 538, "symmetry": "A1 (∥ c)", "relative_intensity": 18, "raman_active": true, "kinetic_energy": "O 93%"}, {"frequency_cm-1": 635, "symmetry": "E2", "relative_intensity": null, "raman_active": true, "kinetic_energy": "O 100%", "motion": "stretches Sc–O"}, {"frequency_cm-1": 636, "symmetry": "E1 (⊥ c)", "relative_intensity": 0, "raman_active": true, "kinetic_energy": "O 100%", "motion": "stretches Sc–O"}, {"frequency_cm-1": 645, "symmetry": "A1 (∥ c)", "relative_intensity": 0, "raman_active": true, "kinetic_energy": "O 100%", "motion": "stretches Sc–O"}, {"frequency_cm-1": 645, "symmetry": "B2", "relative_intensity": null, "raman_active": false, "kinetic_energy": "O 96%", "motion": "stretches Sc–O"}, {"frequency_cm-1": 712, "symmetry": "B2", "relative_intensity": null, "raman_active": false, "kinetic_energy": "O 72%, Sc 28%", "motion": "stretches Sc–O"}]}, "structure": {"cell": {"a": 6.082, "c": 12.086}, "sites": [["Lu", "2a", 0, 0, 0], ["Lu", "4b", "1/3", "2/3", 0.0393], ["Sc", "6c", 0.3336, 0, 0.2729], ["O", "2a", 0, 0, 0.3013], ["O", "4b", "1/3", "2/3", 0.2504], ["O", "6c", 0.3055, 0, 0.1037], ["O", "6c", 0.3623, 0, 0.4405]], "relaxed_in": "r²SCAN", "starting_structure": "a calculated one from the Materials Project"}, "ground_state": {"method": "r²SCAN", "program": "dft", "energy_above_hull_meV_per_atom": 45, "magnetic_order": "none"}, "notes_on_the_results": {"notes": ["The second strongest line, at 403 cm⁻¹, is 91% as strong as the strongest, so a small error could make them change places.", "The Born charges, as means over directions and each element's atoms, are 3.74 for Lu, 3.68 for Sc and −2.47 for O. A line's dipole needn't follow from the mean Born charges, since their principal values run from −3.13 to −1.83 for O."]}, "run_times": {"this_property": ["r²SCAN DFPT Γ-point phonons, permittivity and Born charges with their ground state (30 atoms, 32 k-points, further k-points of its own for the field's response): 5.2 min on 4 vCPUs (Intel Xeon 6975P-C)."]}}